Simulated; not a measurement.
{"formula": "KGd(SeO4)2", "space_group": "P-3m1", "property": "band gap", "method": {"name": "HSE06, without phonons or spin–orbit coupling", "program": "dft", "known_error": "In our tests on crystals other than halides to which it gave 4 to 6 eV, HSE06 missed 14 measured band gaps by 0.4 eV on average, nearly always too narrow, and 28 edges of absorption by as much, either way."}, "notes": ["The least direct gap is taken within one spin.", "HSE06 with spin–orbit coupling isn't set up here for magnets.", "The remaining notes are on the crystal's structure and ground state.", "r²SCAN can choose the wrong magnetic order, or give one to a crystal that really has none."], "caution": "The crystal's structure or ground state is in some doubt; see the notes after the results.", "values": {"band_gap_eV": 5.9, "gap_type": "indirect", "valence_top_at": "K", "conduction_bottom_at": "Γ", "least_direct_gap_eV": 5.97, "least_direct_gap_at": "Γ", "band_gap_with_spin_orbit_eV": null}, "structure": {"cell": {"a": 5.682, "c": 7.596}, "sites": [["K", "1a", 0, 0, 0], ["Gd", "1b", 0, 0, 0.5], ["Se", "2d", "1/3", "2/3", 0.2304], ["O", "2d", "1/3", "2/3", 0.0185], ["O", "6i", 0.1771, 0.8229, 0.3093]], "relaxed_in": "r²SCAN", "starting_structure": "a calculated one, made by putting other elements into a structure from the Materials Project or the Crystallography Open Database and relaxing it with the learned potential PET-OMat"}, "ground_state": {"method": "r²SCAN", "program": "dft", "energy_above_hull_meV_per_atom": 0, "band_gap_eV": 4.59, "magnetic_order": "ferromagnetic", "kind_of_order_is_decided_in_this_method": false}, "notes_on_the_results": {"notes": ["Both edges belong to the majority spin.", "The remaining notes are on the crystal's structure and ground state.", "The crystal's relaxation began in space group P321 with 12 atoms in the primitive cell, and ended within 0.03 Å of the higher symmetry of space group P-3m1.", "The magnetic order is undecided, since the lowest states are too close to rank with confidence.", "The gap depends on the order: in r²SCAN and on the same k-points, another state, with opposed spins and no net moment, has a gap that is 0.11 eV wider."]}, "run_times": {"this_property": ["HSE06 single point with band energies (12 atoms, 36 k-points, bands at 3 k-points, spin-polarised): 47 s on 16 vCPUs (Intel Xeon)."]}}